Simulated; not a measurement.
{"formula": "Li3TaO4", "space_group": "P2/c", "property": "lattice thermal conductivity", "of": {"temperature_K": 600}, "method": {"name": "the phonons' Boltzmann equation with three-phonon, four-phonon and isotope scattering, and wave-like tunnelling between branches, on forces from r²SCAN", "program": "The DFT code, phono3py 4.13 and FourPhonon 1.3, with our own scripts for the force constants", "known_error": "In our tests near 300 K, some in PBEsol, crystals that were too anharmonic for this method or had imaginary modes came out at 0.3 to 4 times the measured value."}, "notes": ["The crystal is taken as perfectly ordered, and any mixing of its elements on one kind of site, as in a solid solution, would usually lower the conductivity, and greatly if their masses differ widely.", "An element's sites are numbered in the order in which the structure lists them.", "Wavevectors q are in the reciprocal axes of the conventional cell.", "The values leave out spin–orbit coupling.", "The remaining notes are on the crystal's structure and ground state.", "In a wide-gap oxide of Ti, V, Nb, Ta, Mo or W, the gap in r²SCAN is typically 0 to 15% below the measured edge of absorption, by our tests."], "caution": "Some of these results are doubtful; see the notes after them.", "structure": {"cell": {"a": 6.007, "b": 5.983, "c": 12.771, "beta": 103.52}, "sites": [["Li", "2e", 0, 0.109, 0.25], ["Li", "2e", 0, 0.6668, 0.25], ["Li", "2f", 0.5, 0.6199, 0.25], ["Li", "4g", 0.1249, 0.1253, 0.5828], ["Li", "4g", 0.1739, 0.3767, 0.0915], ["Li", "4g", 0.3248, 0.125, 0.9245], ["Ta", "2f", 0.5, 0.0903, 0.25], ["Ta", "4g", 0.3008, 0.3773, 0.4164], ["O", "4g", 0.0928, 0.386, 0.9119], ["O", "4g", 0.0964, 0.1393, 0.4207], ["O", "4g", 0.2595, 0.1136, 0.7451], ["O", "4g", 0.2711, 0.3612, 0.2583], ["O", "4g", 0.4291, 0.3878, 0.5746], ["O", "4g", 0.4352, 0.1413, 0.0919]], "relaxed_in": "r²SCAN", "starting_structure": "a calculated one from the Materials Project"}, "values": {"conductivity_W_per_m_K": null}, "ground_state": {"method": "r²SCAN", "program": "dft", "energy_above_hull_meV_per_atom": 0, "magnetic_order": "none"}, "notes_on_the_results": {"notes": ["The conductivity isn't settled, since at 600 K the calculated widths of its phonons are on average 12.3% of their frequencies, and we trust this perturbation theory only up to 8%. Without four-phonon scattering, whose calculated rates are unsure once they are so high, the mean width would be 6.8%. The fitted force constants give no imaginary phonon.", "The solution itself came to 1.81 W/(m K), as a mean over directions. That and the figures below may be far off, and count as no values. In our tests, crystals that were too anharmonic mostly came out at 0.4 to 0.9 times their measured conductivities, but CuI at 4 times. The force constants were fitted to the forces in 70 randomly displaced supercells, with Born charges found by perturbation theory with r²SCAN.", "By direction, the solution came to 1.56 W/(m K) along a, 1.75 along b and 2.10 along c.", "The heat capacity is 4.11 MJ/(m³ K). In displacements as large as classical thermal motion's, the cubic forces are 23% of the harmonic ones. The strongest bonds set that figure, which says little of a loosely held atom. Over all the modes, most of which carry little heat, the phonons' widths are on average 12.3% of their frequencies, and would be 6.8% without four-phonon scattering. Four-phonon collisions make 15% of the scattering of those that carry the heat.", "Half of the heat is carried by phonons below 46 cm⁻¹, and nine tenths below 166, in a spectrum that reaches 827. Half is carried by free paths of over 12 nm, in modes that hold 0.20% of the heat capacity. Half is carried by phonons that are faster than 3.3 km/s, and half by those that live longer than 3.3 ps. These medians follow whichever modes still carry the heat, so more scattering can raise them.", "By frequency, in steps of 100 cm⁻¹ from zero, the shares of the heat are 87, 4, 2, 1, 1 and 2%, with 4% above 600. By branch, counted from the lowest at each wavevector, the first 6 carry 23, 34, 15, 7, 6 and 1%, and the other 138 together 14%.", "These are the 8 modes with the largest shares of the heat on this mesh of 105 wavevectors, each with its number of equivalent wavevectors, its frequency, speed and lifetime, and their joint share: branch 1 at q = (0, 0, 1/3), ×2, 35 cm⁻¹, 3.8 km/s, 18 ps, 9.6%; branch 2 at q = (0, 0, 1/3), ×2, 35 cm⁻¹, 3.8 km/s, 18 ps, 9.3%; branch 2 at q = (0, 1/7, 0), ×2, 32 cm⁻¹, 3.8 km/s, 19 ps, 8.0%; branch 2 at q = (1/5, 0, 0), ×2, 40 cm⁻¹, 3.6 km/s, 8.6 ps, 5.0%; branch 3 at q = (0, 1/7, 0), ×2, 45 cm⁻¹, 5.3 km/s, 5.3 ps, 4.2%; branch 2 at q = (0, 1/7, 1/3), ×4, 39 cm⁻¹, 3.3 km/s, 5.5 ps, 3.7%; branch 1 at q = (1/5, 1/7, 0), ×4, 47 cm⁻¹, 3.7 km/s, 3.6 ps, 3.4%; branch 3 at q = (1/5, 0, 0), ×2, 63 cm⁻¹, 4.9 km/s, 3.0 ps, 3.1%. The modes nearest Γ also stand for the longer waves that the mesh misses, so their shares, and those of the lowest frequencies, depend on the mesh. The four-phonon rates are sampled at random, so the lifetime and share of a mode that is scattered mostly that way can be far off.", "It would be 10% higher without four-phonon scattering, the same with one isotope of each element, and the same by relaxation times. Tunnelling between modes gives 51% of it, or 0.93 W/(m K), which is left out of the shares of the heat above. Our own correction for the longest sound waves, which phono3py's mesh samples poorly, gives 12% of the conductivity. In grains of 100 nm, whose walls scatter every phonon, it is 1.63 W/(m K), or 90% as much. Of the heat in those grains, tunnelling aside, half is carried below 56 cm⁻¹ and nine tenths below 306, and the lowest three branches carry 65%. With the bulk crystal's tunnelling, the conductivity within such a grain is 1.48 W/(m K) along a, 1.58 along b and 1.82 along c. Tunnelling isn't calculated again for the mean values without four-phonon scattering, with one isotope of each element and in grains, but is held at 0.93 W/(m K).", "By the fitted force constants, the lowest optical mode at Γ is 83 cm⁻¹, moving the atoms mostly along a, with 82% of its kinetic energy on Ta (57% on Ta1 and 25% on Ta2) and 14% on O; and the lowest mode of the waves that double the cell, at q = (0, 0, 1/2), is 50 cm⁻¹, with 72% of its kinetic energy on Ta (47% on Ta2 and 25% on Ta1) and 21% on O.", "At 600 K its phonons are strongly damped. Heat then also shifts their frequencies, which is left out, and can change the value by a third or more.", "A separate calculation of its harmonic spectrum, by frozen waves, found no imaginary mode at its own wavevectors."]}, "run_times": {"this_property": ["Drawing of randomly displaced supercells: 6 s on 4 vCPUs (AMD EPYC).", "r²SCAN single point, 74 runs: from 9 s (144 atoms, 2 k-points) to 58 s (240 atoms, 6 k-points) on 16 vCPUs (AMD EPYC), summing to 24 min.", "r²SCAN DFPT permittivity and Born charges with their ground state (48 atoms, 24 k-points, further k-points of its own for the field's response): 25 s on 16 vCPUs (AMD EPYC).", "phono3py and FourPhonon, phonon Boltzmann transport with three-phonon scattering and randomly sampled four-phonon processes, after a fit of force constants to given forces (48 atoms, 105 three-phonon q-points): 22 min on 16 vCPUs (Intel Xeon).", "Together these used 12 vCPU-hours."]}}